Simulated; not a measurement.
{"formula": "Sr4AgAu3", "space_group": "Pmm2", "property": "orbital make-up of the electronic states", "method": {"name": "r²SCAN, with Löwdin's projections of the states", "program": "our DFT code", "known_error": "In our tests on 61 crystals, our DFT code and VASP agreed within 0.05 eV on a centre and 1 point on a share nine times in ten, but another choice of orbitals often changes a share by 10 to 60% of itself, and typically moves a centre by 0.1 eV, or by 0.3 for an early metal's d and 0.7 for a metal's p."}, "notes": ["Our DFT code projects the states on free atoms' orbitals, made orthogonal by Löwdin's method, and our own script averages over energy, so counts and shares are approximate.", "A shell's centre is the mean energy of the middle 80% of its filled states, over all its element's atoms, and its marks are the means around their 10% and 90% points. Its count includes its share of the bonds, so a formally empty shell has one too.", "Energies are from the Fermi level, and states are counted down to −12 eV. A shell may have gaps between its marks, so its centre is a mean and needn't be a level. Weight in a distant band can pull a mark far out, and the centre too.", "Densities of states are of both spins, and are converged to about 5%, except beside narrow peaks and in dips. Those at the Fermi level are averaged over about 0.1 eV, so beside a steep edge they take in its tail.", "The rest of the states lies in shells that aren't named, such as most elements' outer s, or in no orbital, as between the atoms. Most metals' empty p shells aren't projected on, so their neighbours' counts and shares take in part of that weight.", "The empty d shell of Sr is projected on for the shares, and not for the counts.", "The d shell of Sr is wide enough to take in part of the neighbours' states, so its weight at the Fermi level can be too high.", "These states are calculated without spin–orbit coupling, which would split Au 5d."], "structure": {"cell": {"a": 4.347, "b": 4.716, "c": 11.689}, "sites": [["Sr", "1a", 0, 0, 0], ["Sr", "1b", 0, 0.5, 0.2729], ["Sr", "1c", 0.5, 0, 0.4914], ["Sr", "1d", 0.5, 0.5, 0.7741], ["Ag", "1a", 0, 0, 0.705], ["Au", "1b", 0, 0.5, 0.5601], ["Au", "1c", 0.5, 0, 0.2117], ["Au", "1d", 0.5, 0.5, 0.0575]], "relaxed_in": "r²SCAN", "starting_structure": "a calculated one from the Alexandria database"}, "values": {"filled_shells": {"Ag 4d": {"electrons_per_atom": 9.9, "centre_eV": -5.14, "lower_mark_eV": -5.7, "upper_mark_eV": -4.3}, "Au 5d": {"electrons_per_atom": 9.9, "centre_eV": -4.69, "lower_mark_eV": -5.5, "upper_mark_eV": -4.0}}, "states_at_the_fermi_level_per_eV_per_atom": 0.62, "mean_states_per_eV_per_atom_in_ranges_from_the_fermi_level": {"−1.5 to 0 eV": 0.32, "−0.3 to 0 eV": 0.52, "0 to 0.3 eV": 0.61, "0 to 1.5 eV": 0.77}, "shares_at_the_fermi_level_percent": {"Sr 4d": 59, "Au 5d": 3, "Ag 4d": 1, "the rest": 38}, "states_at_the_fermi_level_per_eV_per_atom_of_its_element": {"Sr 4d": 0.72, "Ag 4d": 0.03, "Au 5d": 0.044}}, "ground_state": {"method": "r²SCAN", "program": "our DFT code", "energy_above_hull_meV_per_atom": 2, "magnetic_order": "none"}, "notes_on_the_results": {"notes": ["Within 1.5 eV of the Fermi level the density of states, per eV and atom and averaged over about 0.1 eV, is highest (1.14) at +0.80 eV. Within 1.5 eV of the Fermi level it is lowest (0.076) at the lower end of that range."]}, "run_times": {"this_property": ["Our DFT code, r²SCAN single point with density of states, 2 runs (8 atoms, 192 k-points, 1,260-point k-mesh for the density of states): 54 to 56 s each on 16 vCPUs (AMD EPYC).", "Of these, the runs added for the analysis of the shells (methods run: r²SCAN) used 14 vCPU-minutes.", "Of these, the runs added for the analysis of the Fermi level (methods run: r²SCAN) used 15 vCPU-minutes.", "A calculation may also rest on runs that weren't added for it."]}}